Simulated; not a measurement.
{"formula": "LuCuO2", "space_group": "R-3m", "property": "band gap under pressure", "method": {"name": "r²SCAN, from cells of slightly less and more volume with the shape and atoms relaxed, at 0 K", "program": "dft", "known_error": "In our tests of r²SCAN on nine mostly stiff crystals without moments, the gap's dE/d ln V was on average 1.0 eV from the measured one and its dE/dP 7 meV per GPa, though a soft crystal's error per GPa can be many times that."}, "notes": ["The remaining notes are on the crystal's structure and ground state.", "r²SCAN binds monovalent Cu in oxides too weakly against divalent Cu and the metal, by about 0.1 eV for each Cu atom in our test against measurement. So it makes Cu₂O unstable against CuO and Cu, though the real one is stable.", "r²SCAN puts Cu's and Ag's filled d levels too high, so such a compound's gap is typically 0.8 to 1.5 eV too narrow, and can close."], "caution": "Some of these results are doubtful; see the notes after them.", "structure": {"cell": {"a": 3.427, "c": 17.074}, "sites": [["Lu", "3a", 0, 0, 0], ["Cu", "3b", 0, 0, 0.5], ["O", "6c", 0, 0, 0.3937]], "relaxed_in": "r²SCAN", "starting_structure": "a calculated one, made by putting other elements into a structure from the Materials Project or the Crystallography Open Database and relaxing it with the learned potential PET-OMat"}, "values": {"gap_slope_with_pressure_meV_per_GPa": 21.7, "gap_slope_with_log_volume_eV": -2.85, "least_direct_gap_slope_with_log_volume_eV": 0.65, "hydrostatic_bulk_modulus_GPa": 131}, "ground_state": {"method": "r²SCAN", "program": "dft", "energy_above_hull_meV_per_atom": 31, "band_gap_eV": 2.75, "magnetic_order": "none"}, "notes_on_the_results": {"notes": ["With 2% less and more volume (steps of 0.02 in ln V), and the shape and atoms relaxed, the pressure changes by +2.73 and −2.52 GPa, which is a bulk modulus of 131 GPa. Each 1% of volume changes a by 0.43% and c by 0.13%.", "The r²SCAN gap changes by +58 meV when squeezed and by −56 meV when stretched, so dE/d ln V is −2.85 eV and dE/dP is 21.7 meV per GPa.", "The least direct gap changes by −15 meV when squeezed and by +12 meV when stretched, so its dE/d ln V is 0.65 eV and its dE/dP is −5.0 meV per GPa.", "A slope of under 1 eV in the volume is within the method's error, so even its sign is unsure."]}, "run_times": {"this_property": ["r²SCAN relaxation in a fixed cell, 5 runs (4 atoms, 864 k-points): from 10 s (1 step) to 15 s (3 steps) on 4 vCPUs (AMD EPYC), summing to 62 s.", "r²SCAN single point with band energies, 3 runs (4 atoms, 196 k-points): from 5 s to 7 s (both of those: bands at 58 k-points) on 4 vCPUs (AMD EPYC), summing to 18 s.", "Together these used 5.3 vCPU-minutes."]}}